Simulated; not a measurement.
{"formula": "PbZn(SO4)2", "space_group": "R-3", "property": "refractive index and optical absorption", "method": {"name": "r²SCAN by independent particles, moved to HSE06's gap, without excitons, local fields, phonons or spin–orbit coupling", "program": "dft", "known_error": "In our tests on 54 crystals with direct gaps over 1.2 eV, it missed the refractive index measured below the gap by 3% on average, while Abbe numbers were about a quarter too high, and absorption near the edge was often only half the measured."}, "notes": ["If p, d or f levels of Pb form a band edge, spin–orbit coupling mixes them, which can brighten a weak or forbidden transition, though not one that parity forbids.", "The onsets share the error of HSE06's gap. In our tests on 56 compounds of Tl, Pb or Bi, HSE06 without spin–orbit coupling missed the measured gap by 0.5 eV on average, and was usually too wide.", "Coordinates of k are in the reciprocal axes of the conventional cell.", "The remaining notes are on the crystal's structure and ground state.", "The gap in r²SCAN is typically 20 to 30% too narrow, by our tests.", "With spin–orbit coupling a gap in r²SCAN is usually too narrow, so it needn't be nearer the real one than the gap without."], "caution": "Some of these results are doubtful; see the notes after them.", "structure": {"cell": {"a": 4.81, "c": 21.465}, "sites": [["Pb", "3a", 0, 0, 0], ["Zn", "3b", 0, 0, 0.5], ["S", "6c", 0, 0, 0.2459], ["O", "6c", 0, 0, 0.3153], ["O", "18f", 0.0098, 0.2978, 0.225]], "relaxed_in": "r²SCAN", "starting_structure": "a calculated one from the Alexandria database"}, "values": {"refractive_index_at_long_wavelengths": 1.82, "electronic_permittivity": 3.3, "refractive_index_at_589_nm": 1.84, "refractive_index_at_589_nm_by_polarisation": {"across c": 1.85, "along c": 1.82}, "birefringence_at_long_wavelengths": 0.029, "birefringence_at_589_nm": 0.03, "abbe_number": 52, "onset_of_direct_absorption_at_1_per_μm_eV": 6.45, "onset_above_band_gap_eV": 0.38, "onset_of_direct_absorption_at_10_per_μm_eV": 6.7, "direct_absorption_at_589_nm_per_μm": 0, "efficiency_of_an_ideal_solar_cell_0.5_μm_thick_by_direct_absorption_percent": 0.0}, "ground_state": {"method": "r²SCAN", "program": "dft", "energy_above_hull_meV_per_atom": 15, "magnetic_order": "none"}, "notes_on_the_results": {"notes": ["Every transition is moved up by 1.14 eV, which makes the least direct gap 6.25 eV, as in HSE06. The band gap in HSE06 is 6.06 eV, and without phonons nothing is absorbed between the two.", "The transition across r²SCAN's least direct gap, at the zone-boundary point k = (0, 0, 1.5), is forbidden or nearly so: its Kane energy 2|p|²/m is under 0.01 eV. The first transition at that point whose mean Kane energy is 1 eV or more lies 1.04 eV higher.", "The polarisations' onsets lie close together: their spread, from where one reaches 1 per μm to where all do, is 0.04 eV.", "Up to 13 eV, the mean ε₂, smoothed by 0.1 eV, has 6 peaks, of which the lowest in energy and the most prominent are 2.8 at 7.2 eV, 5.3 at 9.1 eV, 4.6 at 11.2 eV and 4.2 at 12.2 eV.", "Spin–orbit coupling, which is left out, narrows the least direct gap by 0.73 eV, and may move the onsets by as much."]}, "run_times": {"this_property": ["HSE06 single point (12 atoms, 32 k-points): 10 s on 16 vCPUs (Intel Xeon).", "r²SCAN single point with independent-particle optics (12 atoms, 108 k-points, 77 bands, k·p interpolation between the k-points): 42 s on 4 vCPUs (Intel Xeon).", "r²SCAN single point with independent-particle optics (12 atoms, 108 k-points, 1 k-point for the optics, 22 empty bands): 16 s on 4 vCPUs (Intel Xeon).", "Together these used 6.5 vCPU-minutes."]}}